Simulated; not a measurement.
{"material": "Ce(001) on Zr-ended SrZrO₃(101) (orthorhombic perovskite structure)", "family": "metal films on oxides and halides", "design": {"metal": "Ce(001)", "substrate": "SrZrO3(101):Zr"}, "method": "The DFT code. r²SCAN+rVV10 with PAW at 450 eV, with spin where the film is Fe, Co, Ni or Cr. A film of four planes (six for Ga, Sb and Bi) is strained to share a cell with the ceramic's slab, usually of up to 140 atoms. PET-MAD picks the best of 16 placings, and DFT relaxes the ceramic's upper half and the film's two nearest planes, with the rest of the film rigid. Barriers use the bulk's HSE06 band edges. Each material's crystal, surface energy and band edges were calculated once beforehand, and aren't among a design's timed runs.", "check_against_measurements": {"summary": "The work of adhesion was compared with published wetting, mostly read at second hand (Harding 1970, Ogino 1973, Li 1992, Gladkikh 2015, and others). Nearly all is of liquid drops, whose works were divided by 0.78, the median ratio of the liquids' measured tensions to the calculated surface energies. On 46 pairs, changes were 0.73 J/m² off, against 0.84 for predicting none, but changes of substrate alone were no better than predicting none, and Fe, Co and Ni on silica came out about 1 J/m² too low. So the least change is supported only for a change of metal. A single contact angle, fitted to all pairs, does better, at 0.60. Pairs that reacted in the laboratory were left out, though some are allowed here, such as Ti on MgO. The angle was not scored, and the height and the barrier are unchecked. Three pairs that were found later, on Y₂O₃ and BaTiO₃, were missed by 0.4 to 0.6 J/m², and leave those figures nearly as they are. Only 16 of the listed crystals were compared, so the rest are unchecked, as are films of Sb, Bi and compounds.", "properties": {"work of adhesion": {"bar": "missed, with an error in a change of 0.73 J/m² where at most 0.45 was allowed, and 73% of signs right where 80% were needed", "least_change_taken_as_resolved": "0.8 J/m²"}}, "failed": {"a work of adhesion's change between two substrates": "an error in a change of 0.68 J/m², against a bar of 0.45 and 0.60 for predicting no change"}}, "no_result": "A structure did not settle.", "run_times": ["search of a film's placings with PET-MAD (132 atoms): 272 s on 16 vCPUs (AMD EPYC).", "r²SCAN+rVV10 relaxation of a slab, 11 runs (52 to 132 atoms): 3,835 to 5,631 s each on 16 vCPUs (AMD EPYC, Intel Xeon).", "r²SCAN+rVV10 relaxation of a slab, 2 runs (80 atoms): 71 to 1,322 s each on 16 vCPUs (AMD EPYC)."]}